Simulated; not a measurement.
{"formula": "AgCrHfS4", "space_group": "Imma", "property": "altermagnetism and spin splitting", "method": {"name": "r²SCAN", "program": "dft", "known_error": "Its classing of a given order agreed with a second analysis for all 137 antiferromagnets in our tests, so it is as sure as the calculated order and structure."}, "notes": ["The values leave out spin–orbit coupling.", "The remaining notes are on the crystal's structure and ground state.", "r²SCAN can choose the wrong magnetic order, or give one to a crystal that really has none."], "caution": "The crystal's structure or ground state is in some doubt; see the notes after the results.", "values": {"is_altermagnet": false, "largest_spin_moment_within_a_sphere_μB": 2.79, "best_other_order_less_best_altermagnet_meV_per_magnetic_atom": -33}, "structure": {"cell": {"a": 7.363, "b": 7.47, "c": 10.381}, "sites": [["Ag", "4e", 0, 0.25, 0.6371], ["Cr", "4c", 0.25, 0.25, 0.25], ["Hf", "4a", 0, 0, 0], ["S", "8h", 0, 0.0348, 0.2436], ["S", "8i", 0.2352, 0.25, 0.0132]], "relaxed_in": "r²SCAN", "starting_structure": "a calculated one from the Materials Project"}, "ground_state": {"method": "r²SCAN", "program": "dft", "energy_above_hull_meV_per_atom": 3, "magnetic_order": "antiferromagnetic"}, "notes_on_the_results": {"notes": ["In the calculated order, spins are parallel out to 3.68 Å, and opposed in all of the Cr–Cr pairs at 6.39 Å and in none at 7.36 Å. The real crystal's pattern can be another.", "It isn't an altermagnet, since a translation takes one spin's atoms to the other's, which makes the two spins' bands the same at every k-point. Of the orders that were searched, the best altermagnet lies 33 meV per Cr higher. That compares the best order of each sort on the structure and k-points of the search's rougher runs, and so leaves out what each gains by relaxing.", "The remaining notes are on the crystal's structure and ground state.", "Learned potentials relaxed some other structures of this formula and put them higher, and DFT didn't calculate them, so one may still be lower.", "Without a U, the gap in r²SCAN of a compound with moments on an open d shell can be several times too narrow."]}}